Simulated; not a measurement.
{"formula": "KTaO3", "space_group": "Pm-3m", "property": "sound speeds, the Debye temperature, and rough estimates of the thermal conductivity", "method": {"name": "Christoffel's equation for sound, starting from the crystal as relaxed in SCAN", "program": "VASP 6.6.1", "run_in": "SCAN", "by_quantity": ["Debye temperature, longitudinal speed of sound, transverse speed of sound: SCAN, from the elastic constants"], "in_general": "The elastic constants, from strained cells in the ground state's own method, give the speeds and the Debye temperature. Cahill's model gives the conductivity of a glass, and Slack's formula a rough one for the crystal, with no scattering calculated and the anharmonicity guessed from Poisson's ratio. In our test on 51 measured crystals, with r²SCAN's elastic constants, Slack's was typically off by a factor of 2.6, either way. The ground state's own program gives the stresses. Our own scripts fit the elastic constants to them, and apply the published formulas."}, "values": {"longitudinal_sound_speed_of_a_polycrystal_in_km/s": 7.49, "shear_sound_speed_of_a_polycrystal_in_km/s": 4.4, "Debye_mean_of_the_sound_speeds_in_km/s": 4.84, "highest_sound_speed_in_any_direction_in_km/s": 8.17, "lowest_sound_speed_in_any_direction_in_km/s": 3.92, "acoustic_impedance_of_a_polycrystal_in_MRayl": 53.0, "Debye_temperature_from_the_elastic_constants_in_K": 620, "least_lattice_thermal_conductivity_at_300_K_by_Cahill's_model_in_W/(m_K)": 1.31, "lattice_thermal_conductivity_at_300_K_by_Slack's_formula_in_W/(m_K)": 52.8}, "structure": {"cell": {"a": 3.978}, "sites": [["K", "1a", 0, 0, 0], ["Ta", "1b", 0.5, 0.5, 0.5], ["O", "3c", 0, 0.5, 0.5]], "relaxed_in": "SCAN", "starting_structure": "a measured one from the Crystallography Open Database"}, "notes_on_the_results": {"notes": ["Sound, from the elastic constants by VASP's SCAN: in a polycrystal 7.49 km/s lengthwise and 4.40 in shear, from a bulk modulus of 214 GPa, a shear modulus of 137 GPa and a density of 7.07 g/cm³. Its acoustic impedance is 53.0 MRayl.", "The three waves' speeds in km/s are 8.17, 3.92 and 3.92 along a. Over all directions they range from 3.92 to 8.17.", "Debye temperature: 620 K, from a mean speed of 4.84 km/s, which is over the single crystal's directions and weights the slowest waves most.", "Cahill's model gives 1.31 W/(m K) at 300 K for the conductivity that its lattice would have as a glass, which is roughly the least that it could have.", "Slack's formula gives 53 W/(m K) at 300 K, for 5 atoms in the primitive cell and a Grüneisen parameter of 1.44, which is only guessed from Poisson's ratio, 0.24. No scattering of phonons was calculated."]}, "run_times": {"this_calculation": ["The learned potential PET-OMat, finite-difference Hessian to precondition DFT's relaxation, 2 runs (5 atoms): 1 s each on 4 vCPUs (AMD EPYC).", "VASP, SCAN relaxation in a fixed cell for the elastic constants, 2 runs (5 atoms, 250 k-points, 1 step): 41 to 42 s each on 4 vCPUs (Intel Xeon).", "Together these used 5.7 vCPU-minutes."]}}